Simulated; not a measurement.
{"formula": "KTaO3", "space_group": "Pm-3m", "property": "the elastic constants, and the bulk, shear and Young's moduli", "method": {"name": "small strains, starting from the crystal as relaxed in vdW-DF2", "program": "VASP 6.6.1", "run_in": "vdW-DF2", "as_run": ["VASP strained the relaxed crystal, in vdW-DF2."], "in_general": "The cell is strained slightly along each independent direction, its atoms are relaxed, and the elastic constants are read from the stresses, in the ground state's own method and magnetic order. The moduli are Hill's means for a dense polycrystal at 0 K. They say how a perfect crystal gives at first, and nothing of when it yields or breaks. Our DFT code, VASP or ABINIT gives the forces and stresses, and our own scripts fit the constants to them. Outside our DFT code they also relax the atoms, and they correct VASP's stress for its cutoff."}, "notes": ["VASP strained the relaxed crystal, in vdW-DF2."], "values": {"bulk_modulus_in_GPa": 178, "shear_modulus_in_GPa": 117, "Young's_modulus_in_GPa": 287}, "structure": {"cell": {"a": 4.074}, "sites": [["K", "1a", 0, 0, 0], ["Ta", "1b", 0.5, 0.5, 0.5], ["O", "3c", 0, 0.5, 0.5]], "relaxed_in": "vdW-DF2", "starting_structure": "a measured one from the Crystallography Open Database"}, "notes_on_the_results": {"notes": ["Elastic constants in GPa (atoms relaxed under strains of about 1%): C₁₁ = 385, C₁₂ = 73.9, C₄₄ = 96.0.", "A polycrystal, by Hill's mean: bulk modulus 178 GPa, shear modulus 117 GPa, Young's modulus 287 GPa, Poisson's ratio 0.23."]}, "run_times": {"this_calculation": ["The learned potential PET-OMat, finite-difference Hessian to precondition DFT's relaxation, 2 runs (5 atoms): 1 s each on 4 vCPUs (AMD EPYC).", "VASP, vdW-DF2 relaxation in a fixed cell for the elastic constants, 2 runs (5 atoms, 256 k-points, 1 step): 44 to 57 s each on 16 vCPUs.", "Together these used 27 vCPU-minutes."]}}